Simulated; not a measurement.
{"material": "amorphous Hf₄₂Si₂₄Zr₂₃Al₁₁ oxide", "nominal_atomic_percent": {"Al": 3.74, "Hf": 14.26, "O": 66.04, "Si": 8.15, "Zr": 7.81}, "how_its_cells_were_made": "The learned potential PET-MAD-S 1.6 cooled 6 melts of about 101 atoms (starting temperature 4100 to 4400 K) at 90 to 97 K/ps, with its pressure corrected to DFT's, to 45% of their starting temperature, and then to 300 K in a few ps. VASP, in r²SCAN+rVV10 without spin, then relaxed each glass's atoms and volume at 0 K. Springs kept the hot anions from pairing. So fast a quench leaves more disorder than a real glass has, and the composition may really crystallise or unmix.", "cell": "Number 3 of 6. One cell's values scatter about the glass's.", "atoms_in_the_cell": {"Al": 4, "Hf": 15, "O": 68, "Si": 8, "Zr": 8}, "structure": {"method": "A learned potential's quench, last relaxed in r²SCAN+rVV10 by our DFT code.", "cubic_cell_side_angstrom": 10.996, "positions_angstrom": {"Al": [[2.6, 8.3, 4.41], [9.53, 7.38, 4.97], [7.23, 4.1, 10.92], [9.54, 5.25, 8.44]], "Hf": [[2.98, 2.34, 2.7], [5.64, 7.58, 2.91], [5.95, 4.25, 2.94], [8.78, 0.75, 5.46], [8.42, 4.09, 5.23], [1.44, 5.75, 9.76], [8.32, 0.3, 9.91], [5.69, 0.71, 0.86], [5.58, 10.78, 8.04], [8.35, 2.29, 1.91], [4.87, 8.71, 10.4], [0.92, 2.68, 5.21], [4.18, 5.65, 0.53], [9.02, 6.13, 2.22], [4.16, 7.23, 7.41]], "O": [[9.6, 10.78, 7.02], [6.29, 2.3, 1.97], [7.02, 6.15, 2.82], [2.07, 1.61, 0.9], [2.97, 8.06, 6.07], [3.25, 4.65, 9.9], [2.39, 1.83, 8.71], [9.3, 8.08, 3.33], [2.23, 6.2, 0.76], [4.45, 3.18, 3.9], [7.61, 2.29, 6.17], [1.85, 6.75, 4.1], [6.09, 6.55, 7.45], [1.22, 9.27, 8.11], [8.26, 7.88, 6.02], [7.96, 3.6, 3.35], [8.88, 9.42, 9.89], [9.37, 3.82, 9.52], [9.03, 6.75, 9.08], [6.13, 10.49, 10.1], [2.87, 2.68, 6.18], [8.85, 7.44, 0.7], [7.75, 10.04, 4.63], [10.18, 1.31, 9.91], [3.59, 5.53, 6.22], [10.89, 5.5, 2.13], [8.5, 4.54, 7.22], [2.44, 6.6, 8.22], [1.28, 0.84, 6.5], [7.94, 0.33, 0.94], [9.92, 2.54, 5.2], [5.43, 3.25, 7.62], [4.19, 0.61, 2.66], [6.35, 4.55, 5.05], [8.54, 0.96, 3.36], [3.99, 0.49, 7.11], [7.29, 0.96, 8.32], [4.62, 1.78, 10.68], [5.82, 4.56, 0.82], [4.79, 6.6, 9.6], [0.57, 7.51, 10.05], [4.29, 10.09, 0.84], [6.65, 9.87, 6.77], [10.55, 10.54, 2.24], [6.92, 7.69, 9.88], [1.87, 10.29, 2.15], [4.76, 8.98, 8.34], [10.46, 10.77, 4.66], [7.43, 2.39, 10.44], [1.7, 3.63, 3.58], [0.8, 10.11, 10.48], [6.7, 9.19, 2.21], [10.98, 7.75, 5.95], [8.48, 4.45, 1.07], [3.78, 8.86, 3.18], [9.32, 5.72, 4.45], [1.49, 9.64, 4.54], [3.21, 3.84, 1.41], [0.23, 5.47, 8.13], [10.23, 2.41, 1.01], [1.35, 1.22, 3.64], [0.77, 4.54, 5.79], [4.98, 7.48, 0.96], [2.92, 8.63, 10.14], [0.82, 3.68, 10.32], [4.41, 5.79, 2.76], [6.93, 4.93, 9.39], [5.85, 8.12, 4.87]], "Si": [[2.66, 1.38, 7.2], [3.49, 10.17, 2.24], [0.71, 10.68, 3.52], [8.58, 7.84, 10.16], [1.39, 8.84, 9.67], [6.34, 6.39, 9.02], [10.37, 2.91, 10.42], [7.09, 8.85, 5.6]], "Zr": [[0.46, 0.48, 0.71], [7.28, 3.03, 8.11], [8.48, 9.89, 2.72], [1.39, 6.27, 6.41], [4.61, 3.91, 5.9], [1.75, 5.44, 2.59], [2.91, 2.76, 10.38], [0.29, 9.88, 6.49]]}}, "density": {"method": "The volume that VASP's r²SCAN+rVV10 gave after the learned potential's quench.", "known_error": "It was 4% from the measured density (root mean square) in 45 oxide glasses and dense films.", "g_per_cm3": 6.03}, "thermal_conductivity": {"method": "Calculated by the harmonic theory of Allen and Feldman, in r²SCAN+rVV10 without spin, by our plane-wave PAW DFT code. That relaxed the cell's atoms again at its volume, to 0.003 eV/Å, and found its force constants by perturbation theory, at 500 eV and Γ. They were interpolated to 4×4×4 wavevectors, with the long-ranged forces of the Born charges. A mode's diffusivity sums its couplings to the others by the heat flux, and we gave that sum's delta function a Gaussian's standard deviation of 1.2 meV, which is four spacings of the lower half of the modes. The modes have Bose–Einstein statistics, and the structure is frozen at every temperature. Anharmonicity, the long free paths of sound waves, any electrons' heat and a film's interfaces are left out.", "known_error": "It usually reads low, and it failed its check on films. For about 55 bulk oxide glasses at room temperature, it gave a median 0.8 of the measured value, and 0.65 to 1.1 for eight in ten. About a quarter of those were measured as diffusivities, which we multiplied by our own heat capacities. For 19 oxide and nitride films the median was 0.8 too, but that range was 0.5 to 1.6, and it predicted the changes between one laboratory's films no better than assuming none. In–Zn and In–Ga–Zn oxides read 0.45 to 0.75, and no oxide of Hf or Zr could be checked. Other temperatures are nearly unchecked, and the cold values can be much lower still, as Si₃N₄'s was at 100 K.", "at_300_k_w_per_m_k": 0.765, "along_x_y_and_z_at_300_k_w_per_m_k": [0.754, 0.792, 0.748], "by_temperature_w_per_m_k": {"100 K": 0.395, "150 K": 0.537, "200 K": 0.638, "250 K": 0.711, "300 K": 0.765, "400 K": 0.835, "500 K": 0.875, "600 K": 0.901}}, "dielectric_response": {"method": "Perturbation theory in r²SCAN+rVV10 by our DFT code, on a shifted 2×2×2 mesh, with the ions' part from the harmonic modes at Γ. One soft mode can dominate that part in a cell.", "known_error": "These weren't themselves checked against measurements. In 356 oxide cells both constants were a median 2% above those of a method in VASP, whose static constant erred by about 25% against measured oxides. That one was 1.6 to 1.8 times too high for five of nine films with much La or Zr, and only 0.4 to 0.6 of the four highest measured constants, those of Nb₂O₅, SrTa₂O₆, LaLuO₃ and a bismuth borate.", "electronic_dielectric_constant": 3.64, "static_dielectric_constant": 14.4, "mean_born_charges_e": {"Al": 2.93, "Hf": 4.85, "O": -2.24, "Si": 3.63, "Zr": 4.85}}, "run_times": ["r²SCAN+rVV10 relaxation, perturbation theory with a field and Allen–Feldman sums in our DFT code (103 atoms): 645 s on 16 vCPUs (AMD EPYC)."]}